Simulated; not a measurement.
{"formula": "MgAuAs", "space_group": "F-43m", "property": "relaxed structure and formation energy", "method": {"name": "r²SCAN", "program": "our DFT code", "known_error": "On compounds other than oxides and halides in our tests, it missed measured formation enthalpies by 0.06 eV per atom and volumes by 1.6% on average. Its competing phases and elements may have used any of our builds. Put on one zero, their energies agreed within 0.13 meV per atom in nine of ten, but about one magnetic run in fifty ended in another state."}, "notes": ["A learned potential took the relaxation's first steps, and DFT finished it. No distortion of lower symmetry was looked for, except any that an order of spins or orbitals brings, so the crystal may be unstable against one.", "The values with spin–orbit coupling rest on a further run, with no atom moved. All the others leave it out. In our tests on six compounds, our DFT code and VASP differed by 0.01 eV per atom on average in the coupling's effect on the formation energy.", "The hull is built from a list of measured and predicted phases of these elements, in the same method. Most of those were relaxed by a learned potential and then loosely by DFT, which in a few left the potential's cell as it was.", "In our tests the cohesive energies of 22 transition metals missed by 0.4 eV per atom on average, and a compound carries its elements' errors in proportion.", "The states at the Fermi level are averaged over about 0.1 eV.", "The formation energy is relative to hcp Mg, fcc Au and black As (not its usual form)."], "structure": {"cell": {"a": 6.222}, "sites": [["Mg", "4a", 0, 0, 0], ["Au", "4c", 0.25, 0.25, 0.25], ["As", "4b", 0.5, 0.5, 0.5]], "relaxed_in": "r²SCAN", "before_relaxation": {"source": "a calculated one, made by putting other elements into a structure from the Materials Project or the Crystallography Open Database and relaxing it with the learned potential PET-OMat", "space_group": "F-43m", "cell": {"a": 6.279}, "sites": [["Mg", "4a", 0, 0, 0], ["Au", "4c", 0.25, 0.25, 0.25], ["As", "4b", 0.5, 0.5, 0.5]]}}, "values": {"formation_energy_eV_per_atom": -0.443, "energy_above_hull_meV_per_atom": 43, "cohesive_energy_eV_per_atom": 3.11, "band_gap_eV": 0.0, "states_at_fermi_level_per_eV_per_atom": 0.11, "unenhanced_sommerfeld_coefficient_mJ_per_K2_per_mol_of_atoms": 0.27, "density_g_per_cm3": 8.17, "volume_Å3_per_atom": 20.07, "magnetic_order": "none", "formation_energy_with_spin_orbit_eV_per_atom": -0.461, "band_gap_with_spin_orbit_eV": 0.0, "states_at_fermi_level_with_spin_orbit_per_eV_per_atom": 0.11, "dimensions_of_bonding": 3, "is_polar": false, "nearest_neighbours_Å": {"Au–As": 2.69, "Mg–Au": 2.69}, "neighbours": {"Mg": "4 Au at 2.69 Å and 6 As at 3.11 Å", "Au": "4 Mg at 2.69 Å and 4 As at 2.69 Å [AuAs₄ tetrahedron]", "As": "4 Au at 2.69 Å and 6 Mg at 3.11 Å"}, "lowest_mixture_of_other_formulas": [{"formula": "MgAu3", "space_group": "Cmcm", "share_of_atoms": 0.444, "formation_energy_eV_per_atom": -0.408, "structure_is_from": "the Materials Project"}, {"formula": "Mg3As2", "space_group": "Ia-3", "share_of_atoms": 0.278, "formation_energy_eV_per_atom": -0.794, "structure_is_from": "the Materials Project"}, {"formula": "MgAs4", "space_group": "P4_12_12", "share_of_atoms": 0.278, "formation_energy_eV_per_atom": -0.305, "structure_is_from": "the Materials Project"}], "energy_above_that_mixture_meV_per_atom": 43}, "notes_on_the_results": {"notes": ["Through its 6 As, Mg shares faces with 4 Au, edges with 12 Mg, and corners with 6 Mg (Mg–As–Mg 180°) and 12 Au. Through its 4 As, Au shares faces with 4 Mg, and corners with 12 Mg and 12 Au (Au–As–Au 109°).", "Another structure of this formula, one built by analogy in space group Pnma, lies 115 meV per atom above the crystal.", "No lower state came from starting with parallel spins.", "It has no gap, as the valence and conduction bands overlap, by at least 0.57 eV.", "With spin–orbit coupling it has no gap, as the valence and conduction bands overlap by at least 0.62 eV. Without it there is none, as they overlap by at least 0.57 eV. The two overlaps come from different k-points, so a change in them needn't all be the coupling's."]}, "run_times": {"relaxation_and_ground_state": ["The learned potential PET-MAD, first guess at the structure, which DFT may not use (3 atoms): 13 s on 4 vCPUs (AMD EPYC).", "Our DFT code, r²SCAN single point, 4 runs (3 atoms): from 5 s (8×8×8 k-mesh, light settings) to 7 s (8×8×8 k-mesh, spin-polarised, light settings) on 4 vCPUs (AMD EPYC), summing to 24 s.", "Our DFT code, r²SCAN relaxation, 2 runs (3 atoms, 4 steps): 7 s (9×9×9 k-mesh) and 13 s (15×15×15 k-mesh) on 4 vCPUs (AMD EPYC).", "Our DFT code, r²SCAN single point with band energies, 3 runs (3 atoms, 9×9×9 k-mesh): from 6 s (bands at 9 k-points) to 10 s (bands at 132 k-points) on 4 vCPUs (AMD EPYC), summing to 24 s.", "Our DFT code, r²SCAN single point with density of states (3 atoms, 13×13×13 k-mesh): 12 s on 4 vCPUs (AMD EPYC).", "Our DFT code, r²SCAN+SOC single point with density of states (3 atoms, 13×13×13 k-mesh): 10 s on 16 vCPUs (AMD EPYC).", "Our DFT code, r²SCAN+SOC single point with band energies (3 atoms, 13×13×13 k-mesh, bands at 10 k-points): 17 s on 4 vCPUs (AMD EPYC).", "Together these used 10 vCPU-minutes."]}}